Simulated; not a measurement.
{"formula": "Al5C3N", "space_group": "P6_3mc", "property": "shifts of the vibrations at Γ with pressure", "method": {"name": "harmonic modes at Γ, from force constants by perturbation theory in r²SCAN, in cells with 2% less and more volume, with the shape and atoms relaxed", "program": "The DFT code, with our own scripts for the modes and their slopes", "known_error": "In our tests on 14 insulators without moments, half of 62 measured slopes, all under 10 cm⁻¹ per GPa, were met within 0.4, and nine in ten within 1.1."}, "notes": ["A Grüneisen parameter is −d ln ν/d ln V, and a slope is that times the frequency over the bulk modulus, both at zero pressure and 0 K.", "In our tests, two codes' Grüneisen parameters differed by up to 0.15 for lines above 170 cm⁻¹, and mostly by up to 0.4 for those from 90 to 150, and none under 90 was compared. For a line near 90 cm⁻¹ that pressure softens fast, they were −5.9 and −4.4.", "Polar modes are taken at their transverse frequencies.", "The remaining notes are on the crystal's structure and ground state.", "A real form can lie above another if it is made at high pressure or temperature. DFT can also misrank two forms, as r²SCAN puts rutile above anatase, and hcp Co above bcc.", "The gap in r²SCAN is typically 20 to 30% too narrow, by our tests."], "caution": "The crystal's structure or ground state is in some doubt; see the notes after the results.", "structure": {"cell": {"a": 3.289, "c": 21.682}, "sites": [["Al", "2a", 0, 0, 0], ["Al", "2a", 0, 0, 0.1883], ["Al", "2b", "1/3", "2/3", 0.0846], ["Al", "2b", "1/3", "2/3", 0.3028], ["Al", "2b", "1/3", "2/3", 0.8946], ["C", "2a", 0, 0, 0.0985], ["C", "2a", 0, 0, 0.3455], ["C", "2b", "1/3", "2/3", 0.9817], ["N", "2b", "1/3", "2/3", 0.218]], "relaxed_in": "r²SCAN", "starting_structure": "a measured one from the Crystallography Open Database"}, "values": {"highest_mode_slope_cm-1_per_GPa": 5.5, "highest_mode_gruneisen_parameter": 1.09, "least_gruneisen_parameter_of_modes_from_50_cm-1": -0.2, "modes": [{"frequency_cm-1": 85, "symmetry": "E2", "allowed_in": "Raman", "gruneisen_parameter": 0.4, "slope_cm-1_per_GPa": 0.2, "kinetic_energy_and_motion": "Al 72%, C 23%"}, {"frequency_cm-1": 95, "symmetry": "E2", "allowed_in": "Raman", "gruneisen_parameter": 0.0, "slope_cm-1_per_GPa": 0.0, "kinetic_energy_and_motion": "Al 77%"}, {"frequency_cm-1": 148, "symmetry": "E1", "allowed_in": "Raman and infrared", "gruneisen_parameter": -0.2, "slope_cm-1_per_GPa": -0.2, "kinetic_energy_and_motion": "Al 78%, C 22%"}, {"frequency_cm-1": 170, "symmetry": "B1", "allowed_in": "neither Raman nor infrared", "gruneisen_parameter": 1.15, "slope_cm-1_per_GPa": 1.1, "kinetic_energy_and_motion": "Al 76%, C 23%"}, {"frequency_cm-1": 174, "symmetry": "B1", "allowed_in": "neither Raman nor infrared", "gruneisen_parameter": 1.54, "slope_cm-1_per_GPa": 1.5, "kinetic_energy_and_motion": "Al 72%"}, {"frequency_cm-1": 183, "symmetry": "E1", "allowed_in": "Raman and infrared", "gruneisen_parameter": 0.4, "slope_cm-1_per_GPa": 0.4, "kinetic_energy_and_motion": "Al 74%, N 21%"}, {"frequency_cm-1": 202, "symmetry": "E2", "allowed_in": "Raman", "gruneisen_parameter": -0.01, "slope_cm-1_per_GPa": 0.0, "kinetic_energy_and_motion": "Al 75%, N 16%"}, {"frequency_cm-1": 272, "symmetry": "E2", "allowed_in": "Raman", "gruneisen_parameter": 1.41, "slope_cm-1_per_GPa": 2.2, "kinetic_energy_and_motion": "Al 87%"}, {"frequency_cm-1": 279, "symmetry": "E1", "allowed_in": "Raman and infrared", "gruneisen_parameter": 1.28, "slope_cm-1_per_GPa": 2.0, "kinetic_energy_and_motion": "Al 90%"}, {"frequency_cm-1": 280, "symmetry": "A1", "allowed_in": "Raman and infrared", "gruneisen_parameter": 1.15, "slope_cm-1_per_GPa": 1.8, "kinetic_energy_and_motion": "Al 76%, C 20%"}, {"frequency_cm-1": 287, "symmetry": "E1", "allowed_in": "Raman and infrared", "gruneisen_parameter": 0.91, "slope_cm-1_per_GPa": 1.5, "kinetic_energy_and_motion": "Al 77%, C 23%"}, {"frequency_cm-1": 291, "symmetry": "E2", "allowed_in": "Raman", "gruneisen_parameter": 0.91, "slope_cm-1_per_GPa": 1.5, "kinetic_energy_and_motion": "Al 80%, C 19%"}, {"frequency_cm-1": 328, "symmetry": "A1", "allowed_in": "Raman and infrared", "gruneisen_parameter": 1.53, "slope_cm-1_per_GPa": 2.9, "kinetic_energy_and_motion": "Al 81%"}, {"frequency_cm-1": 368, "symmetry": "B1", "allowed_in": "neither Raman nor infrared", "gruneisen_parameter": 1.41, "slope_cm-1_per_GPa": 2.9, "kinetic_energy_and_motion": "Al 94%"}, {"frequency_cm-1": 418, "symmetry": "A1", "allowed_in": "Raman and infrared", "gruneisen_parameter": 0.91, "slope_cm-1_per_GPa": 2.2, "kinetic_energy_and_motion": "Al 87%"}, {"frequency_cm-1": 445, "symmetry": "B1", "allowed_in": "neither Raman nor infrared", "gruneisen_parameter": 1.02, "slope_cm-1_per_GPa": 2.6, "kinetic_energy_and_motion": "Al 83%"}, {"frequency_cm-1": 473, "symmetry": "E1", "allowed_in": "Raman and infrared", "gruneisen_parameter": 2.2, "slope_cm-1_per_GPa": 5.9, "kinetic_energy_and_motion": "C 47%, Al 27%, N 26%; stretches Al–C"}, {"frequency_cm-1": 473, "symmetry": "E2", "allowed_in": "Raman", "gruneisen_parameter": 2.2, "slope_cm-1_per_GPa": 5.9, "kinetic_energy_and_motion": "C 47%, Al 27%, N 27%; stretches Al–C"}, {"frequency_cm-1": 478, "symmetry": "E2", "allowed_in": "Raman", "gruneisen_parameter": 2.17, "slope_cm-1_per_GPa": 5.9, "kinetic_energy_and_motion": "N 43%, C 34%, Al 23%; stretches Al–N and Al–C"}, {"frequency_cm-1": 478, "symmetry": "E1", "allowed_in": "Raman and infrared", "gruneisen_parameter": 2.17, "slope_cm-1_per_GPa": 5.9, "kinetic_energy_and_motion": "N 43%, C 34%, Al 23%; stretches Al–N and Al–C"}, {"frequency_cm-1": 530, "symmetry": "B1", "allowed_in": "neither Raman nor infrared", "gruneisen_parameter": 0.74, "slope_cm-1_per_GPa": 2.2, "kinetic_energy_and_motion": "Al 81%"}, {"frequency_cm-1": 549, "symmetry": "A1", "allowed_in": "Raman and infrared", "gruneisen_parameter": 0.8, "slope_cm-1_per_GPa": 2.5, "kinetic_energy_and_motion": "Al 88%"}, {"frequency_cm-1": 589, "symmetry": "A1", "allowed_in": "Raman and infrared", "gruneisen_parameter": 1.29, "slope_cm-1_per_GPa": 4.3, "kinetic_energy_and_motion": "C 68%, Al 32%; stretches Al–C"}, {"frequency_cm-1": 637, "symmetry": "B1", "allowed_in": "neither Raman nor infrared", "gruneisen_parameter": 1.06, "slope_cm-1_per_GPa": 3.8, "kinetic_energy_and_motion": "C 73%, Al 20%; stretches Al–C"}, {"frequency_cm-1": 719, "symmetry": "A1", "allowed_in": "Raman and infrared", "gruneisen_parameter": 1.17, "slope_cm-1_per_GPa": 4.8, "kinetic_energy_and_motion": "C 47%, N 35%, Al 17%; stretches Al–C"}, {"frequency_cm-1": 752, "symmetry": "E2", "allowed_in": "Raman", "gruneisen_parameter": 1.32, "slope_cm-1_per_GPa": 5.6, "kinetic_energy_and_motion": "C 70%, Al 30%; stretches Al–C"}, {"frequency_cm-1": 752, "symmetry": "E1", "allowed_in": "Raman and infrared", "gruneisen_parameter": 1.32, "slope_cm-1_per_GPa": 5.6, "kinetic_energy_and_motion": "C 70%, Al 30%; stretches Al–C"}, {"frequency_cm-1": 796, "symmetry": "E2", "allowed_in": "Raman", "gruneisen_parameter": 1.31, "slope_cm-1_per_GPa": 5.9, "kinetic_energy_and_motion": "C 71%, Al 29%; stretches Al–C"}, {"frequency_cm-1": 796, "symmetry": "E1", "allowed_in": "Raman and infrared", "gruneisen_parameter": 1.31, "slope_cm-1_per_GPa": 5.9, "kinetic_energy_and_motion": "C 71%, Al 29%; stretches Al–C"}, {"frequency_cm-1": 833, "symmetry": "B1", "allowed_in": "neither Raman nor infrared", "gruneisen_parameter": 1.1, "slope_cm-1_per_GPa": 5.2, "kinetic_energy_and_motion": "C 47%, N 32%, Al 21%; stretches Al–C and Al–N"}, {"frequency_cm-1": 833, "symmetry": "A1", "allowed_in": "Raman and infrared", "gruneisen_parameter": 1.12, "slope_cm-1_per_GPa": 5.3, "kinetic_energy_and_motion": "C 56%, N 25%, Al 19%; stretches Al–C"}, {"frequency_cm-1": 879, "symmetry": "B1", "allowed_in": "neither Raman nor infrared", "gruneisen_parameter": 1.04, "slope_cm-1_per_GPa": 5.2, "kinetic_energy_and_motion": "C 42%, N 31%, Al 26%; stretches Al–C"}, {"frequency_cm-1": 892, "symmetry": "A1", "allowed_in": "Raman and infrared", "gruneisen_parameter": 1.08, "slope_cm-1_per_GPa": 5.5, "kinetic_energy_and_motion": "C 62%, Al 27%; stretches Al–C"}, {"frequency_cm-1": 893, "symmetry": "B1", "allowed_in": "neither Raman nor infrared", "gruneisen_parameter": 1.09, "slope_cm-1_per_GPa": 5.5, "kinetic_energy_and_motion": "C 70%, Al 26%; stretches Al–C"}], "bulk_modulus_GPa": 176, "percent_change_of_axes_for_1_percent_of_volume": {"a": 0.33, "c": 0.34}}, "ground_state": {"method": "r²SCAN", "program": "dft", "energy_above_hull_meV_per_atom": 55, "magnetic_order": "none"}, "notes_on_the_results": {"notes": ["A separate calculation of its harmonic spectrum, by frozen waves, found no imaginary mode at its own wavevectors.", "The remaining notes are on the crystal's structure and ground state.", "Another structure of this formula, one from the Materials Project in space group P6_3/mmc, lies 9 meV per atom below the crystal."]}, "run_times": {"this_property": ["r²SCAN relaxation in a fixed cell, 5 runs (18 atoms, 242 k-points): from 8 s (2 steps) to 15 s (4 steps) on 16 vCPUs (AMD EPYC), summing to 61 s.", "r²SCAN DFPT Γ-point phonons with their ground state, 3 runs (18 atoms, 128 k-points): 29 to 31 s each on 16 vCPUs (AMD EPYC), summing to 89 s.", "Together these used 40 vCPU-minutes."]}}